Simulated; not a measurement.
{"formula": "MnCoPt2", "space_group": "P4/mmm", "property": "electric field gradients and quadrupole couplings", "method": {"name": "r²SCAN", "program": "dft", "known_error": "These runs use the DFT code's usual PAW data, as the ground state did."}, "notes": ["The gradients are for atoms at rest. Vzz is the tensor's principal value of largest size. A coupling is the size of eQVzz/h, for the isotope's tabulated quadrupole moment Q (Stone, IAEA, INDC(NDS)-0833, 2021).", "Spin–orbit coupling is left out, which can move the gradients at and beside Pt. In our tests it moved some heavy elements' by next to nothing, and Bi's in Bi₂Se₃ by over half.", "We haven't compared a gradient at Pt with measurement, so the known error doesn't cover it.", "The gradients are those of the magnetic state, whose order, uneven filling of the orbitals or slight distortion can give a site a gradient or an asymmetry that the structure's symmetry forbids. Where it makes a site's atoms differ, the largest is given. An NQR line leaves out the hyperfine field of that order, which would split it.", "The remaining notes are on the crystal's structure and ground state.", "r²SCAN puts the magnetic metals Cr, Fe and Co too low in energy beside many of their compounds, so one that has been made can seem unstable, most of all where that element is among its competing phases.", "r²SCAN can give a metal moments that are too large, or that the real one lacks, and can choose the wrong order."], "caution": "Some of these results are doubtful; see the notes after them.", "values": {"sites": {"Mn": {"Vzz_1e21_V_per_m2": -1.74, "asymmetry": 0.57, "isotope": "55Mn", "quadrupole_coupling_size_MHz": 13.9, "highest_NQR_line_MHz": 3.95}, "Co": {"Vzz_1e21_V_per_m2": -4.11, "asymmetry": 0.5, "isotope": "59Co", "quadrupole_coupling_size_MHz": 41.8, "highest_NQR_line_MHz": 8.72}, "Pt": {"Vzz_1e21_V_per_m2": 14.0, "asymmetry": 0.12, "Vzz_axis": "along c"}}}, "structure": {"cell": {"a": 3.923, "c": 3.662}, "sites": [["Mn", "1a", 0, 0, 0], ["Co", "1c", 0.5, 0.5, 0], ["Pt", "2e", 0, 0.5, 0.5]], "relaxed_in": "r²SCAN", "starting_structure": "a calculated one from the Alexandria database"}, "ground_state": {"method": "r²SCAN", "program": "dft", "energy_above_hull_meV_per_atom": 36, "magnetic_order": "antiferromagnetic"}, "notes_on_the_results": {"notes": ["By Löwdin's projections in the DFT code, Pt's d orbitals hold 9.07 electrons, and dxy + dx²−y² − (dxz + dyz)/2 − dz² is −0.05, with z along the axis of Vzz. These counts move charge from anions to cations, so they compare only between sites with like neighbours, and to about 0.03 electron. A positive imbalance makes Vzz more positive, but uneven p orbitals, which aren't counted, often outweigh it.", "The gradient at Pt is what is left of large parts that cancel.", "At Mn and Co, a coarser mesh of k-points may change the gradient by up to a quarter, or by 0.04 × 10²¹ V/m² where it is small.", "The remaining notes are on the crystal's structure and ground state.", "In its magnetic order, a distortion strains the crystal by up to 0.4%, which is averaged out in the structure that is given."]}, "run_times": {"this_property": ["r²SCAN single point with electric field gradients (8 atoms, 3,520 k-points, spin-polarised): 3.6 min on 16 vCPUs (Intel Xeon).", "r²SCAN single point with electric field gradients on a coarser k-mesh as a check (8 atoms, 1,536 k-points, spin-polarised): 37 s on 16 vCPUs (Intel Xeon).", "r²SCAN single point (8 atoms, 784 k-points, spin-polarised): 47 s on 16 vCPUs (AMD EPYC).", "Together these used 79 vCPU-minutes."]}}